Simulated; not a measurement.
{"material": "Mo₂C on c-BN(001)", "family": "contacts to nitride semiconductors", "design": {"semiconductor": "c-BN", "face": "(001)", "contact": "Mo2C"}, "name": "Mo₂C on c-BN(001)", "semiconductor": "c-BN", "semiconductor_face": "(001)", "contact": "Mo2C", "contact_structure": "ζ-Fe₂N type", "contact_space_group": "Pbcn", "spin": "none, so any magnetic order is left out", "terminating_element": null, "segregated_element": null, "method": "Periodic cells of alternating semiconductor and contact, each with two interfaces and its own orientation of the contact, which takes the strain. The learned potential PET-MAD chose each cell's endings and arrangement. Our DFT code then relaxed all but the semiconductor's middle in r²SCAN (PAW, 480 eV). A barrier joins r²SCAN's Fermi level to the bulk's HSE06 band edges through the electrostatic potential in that middle, with spin–orbit coupling in the valence edge. It and the interface energy are means of the cell's two interfaces. The interface energy is against the bulk semiconductor and the strained contact, whose strain energy is the learned potential's, at the chemical potentials given, which are in the middle of any range that is left free, and against the pure element for any added atoms. That with no reservoir has each cell at the potentials that favour it least, of those that the two crystals allow. A relaxation has settled once its forces are under 0.12 eV/Å and the next step promises under 0.03 eV, or once they are under 0.35 eV/Å and two steps have gained under 0.03 eV.", "check_against_measurements": {"summary": "This method failed its comparison with measurements on such contacts. Against published electron barriers of 13 contacts on GaN and AlN, it was 1.16 eV off (root mean square), though studies of n-type and p-type layers differ by more than that among themselves. Within one study, the difference between two contacts was 1.00 eV off, which is worse than the 0.42 eV of predicting none. AlGaN₂, BN, most compounds and interface energies are unchecked. That comparison came before the search was made to favour stoichiometric faces, and a rerun of most of its cases was still worse than predicting none. The calculated gaps of GaN and AlN are 3.15 and 5.61 eV, against a measured 3.43 (Liu et al., MRS Proceedings) and 6.02 (Physical Review B 82, 075208, 2010). So these values are this method's, and aren't known to be a real contact's.", "properties": {}}, "notes": ["with one cell, the barrier is that of the arrangement found, and another search could give a different one", "every interface is clean and at 0 K; the search lets the outer 3 to 4 Å of each crystal mix, which for a reactive metal can take up most or all of the contact, as that may be only 11 Å thick", "the search is short and can miss the lowest arrangement, and the barriers have no image lowering or band bending", "the k-mesh is shifted to leave out the zone's centre, so states at a band's very edge aren't sampled; a negative barrier means that the Fermi level lies in the band, and its size is rough", "VASP supplied the band edges' small steps from the k-mesh to the true extrema, and the spin–orbit shift", "in choosing the cells, any more or less N than a stoichiometric face has was priced at whichever end of the semiconductor's range of chemical potentials favours it least"], "electron_barrier_eV": 3.03, "hole_barrier_eV": 2.76, "hse06_band_gap_eV": 5.78, "interface_energy_J_per_m2": 4.67, "interface_energy_with_no_reservoir_J_per_m2": 4.69, "values_are": "means over the cells", "cells_without_a_result": 0, "barrier_standard_error_eV": 0.46, "barrier_standard_error_is": "from the difference between a cell's two interfaces", "chemical_potentials_against_the_elements_eV": {"B": -1.32, "N": -1.32, "Mo": -0.13, "C": -0.26}, "cells": [{"contact_face": "(110)", "contact_strains_percent": [-0.1, -1.9], "area_angstrom2": 39.2, "formula": "C17B51Mo33N51", "electron_barrier_eV": 3.03, "hole_barrier_eV": 2.76, "interface_energy_J_per_m2": 4.67, "rough_electron_barriers_at_the_semiconductors_upper_and_lower_faces_from_the_field_in_its_middle_eV": [2.57, 3.49], "k_mesh": [6, 4, 1], "largest_force_eV_per_angstrom": 0.296, "relaxation_settled": true, "thickest_mixed_layer_angstrom": 0.0, "contact_atoms": 50, "contact_atoms_over_3.6_angstrom_from_the_semiconductors": 31, "structure_from_the_learned_potential": {"lattice_angstrom": [[5.11, 0.0, 0.0], [0.0, 7.665, 0.0], [0.877, 3.104, 31.549]], "species": ["Mo", "Mo", "Mo", "Mo", "C", "C", "C", "Mo", "C", "Mo", "Mo", "Mo", "Mo", "B", "B", "B", "N", "N", "N", "N", "N", "N", "B", "B", "B", "B", "B", "B", "N", "N", "N", "N", "N", "N", "B", "B", "B", "B", "B", "B", "N", "N", "N", "N", "N", "N", "B", "B", "B", "B", "B", "B", "N", "N", "N", "N", "N", "N", "B", "B", "B", "B", "B", "B", "N", "N", "N", "N", "N", "N", "B", "B", "B", "B", "B", "B", "N", "N", "N", "N", "N", "N", "B", "B", "B", "B", "B", "B", "N", "N", "N", "N", "N", "N", "B", "B", "B", "B", "B", "B", "N", "N", "N", "N", "N", "N", "B", "B", "B", "B", "B", "B", "N", "N", "N", "C", "Mo", "Mo", "Mo", "Mo", "C", "C", "Mo", "C", "C", "Mo", "Mo", "Mo", "Mo", "Mo", "Mo", "Mo", "C", "C", "C", "C", "Mo", "Mo", "Mo", "Mo", "Mo", "Mo", "Mo", "Mo", "C", "C", "C", "C", "Mo", "Mo", "Mo", "Mo"], "cartesian_positions_angstrom": [[0.38, 5.921, -11.141], [3.69, 2.132, -11.129], [1.101, 0.934, -10.226], [2.902, 4.775, -10.148], [2.066, 6.72, -10.182], [2.036, 2.822, -10.086], [4.684, 5.514, -9.297], [0.271, 3.492, -9.266], [4.486, 1.68, -9.21], [3.777, 7.469, -9.12], [1.246, 6.304, -8.293], [2.809, 2.586, -8.083], [3.72, 5.029, -7.52], [0.037, 2.64, -7.163], [4.924, 0.027, -7.146], [2.72, 0.031, -7.139], [0.021, 1.312, -6.381], [2.584, 1.26, -6.331], [2.527, 6.435, -6.33], [2.588, 3.791, -6.313], [5.087, 6.455, -6.309], [5.073, 3.786, -6.243], [1.288, 3.873, -5.469], [1.309, 1.293, -5.444], [3.831, 1.297, -5.414], [1.265, 6.38, -5.418], [3.825, 6.381, -5.379], [3.82, 3.795, -5.373], [1.284, 2.556, -4.525], [1.28, 5.122, -4.518], [1.277, 0.008, -4.524], [3.835, 0.007, -4.515], [3.823, 5.106, -4.486], [3.834, 2.533, -4.485], [2.554, 0.004, -3.613], [2.552, 2.552, -3.606], [2.548, 5.112, -3.601], [5.115, 0.005, -3.611], [5.122, 2.549, -3.605], [5.113, 5.11, -3.606], [2.555, 1.278, -2.71], [2.555, 3.832, -2.71], [2.555, 6.387, -2.71], [5.11, 1.278, -2.71], [5.11, 3.832, -2.71], [5.11, 6.387, -2.71], [3.832, 6.387, -1.807], [3.832, 1.278, -1.807], [3.832, 3.832, -1.807], [1.278, 6.387, -1.807], [1.278, 1.278, -1.807], [1.278, 3.832, -1.807], [3.832, 7.665, -0.903], [3.832, 2.555, -0.903], [3.832, 5.11, -0.903], [1.278, 7.665, -0.903], [1.278, 2.555, -0.903], [1.278, 5.11, -0.903], [0.0, 5.11, 0.0], [0.0, 0.0, 0.0], [0.0, 2.555, 0.0], [2.555, 5.11, 0.0], [2.555, 0.0, 0.0], [2.555, 2.555, 0.0], [0.0, 6.387, 0.903], [0.0, 1.278, 0.903], [0.0, 3.832, 0.903], [2.555, 6.387, 0.903], [2.555, 1.278, 0.903], [2.555, 3.832, 0.903], [1.278, 3.832, 1.807], [1.278, 6.387, 1.807], [1.278, 1.278, 1.807], [3.832, 3.832, 1.807], [3.832, 6.387, 1.807], [3.832, 1.278, 1.807], [1.278, 5.11, 2.71], [1.278, 7.665, 2.71], [1.278, 2.555, 2.71], [3.832, 5.11, 2.71], [3.832, 7.665, 2.71], [3.832, 2.555, 2.71], [2.558, 2.555, 3.603], [2.552, 5.104, 3.599], [2.559, -0.0, 3.604], [-0.001, 2.554, 3.598], [0.004, 5.101, 3.592], [-0.003, 0.001, 3.595], [5.109, 1.28, 4.513], [5.102, 6.381, 4.508], [5.112, 3.827, 4.516], [2.549, 6.381, 4.514], [2.556, 1.284, 4.517], [2.554, 3.828, 4.523], [1.27, 6.348, 5.382], [3.822, 6.356, 5.382], [3.838, 1.286, 5.4], [1.277, 1.282, 5.393], [1.27, 3.85, 5.403], [3.846, 3.853, 5.401], [1.261, 7.662, 6.288], [3.827, 5.121, 6.31], [1.262, 5.097, 6.336], [3.814, 0.04, 6.33], [3.862, 2.517, 6.352], [1.29, 2.553, 6.35], [2.587, 2.764, 7.078], [2.533, 7.485, 7.121], [5.088, 7.467, 7.105], [5.096, 5.124, 7.242], [0.031, 2.611, 7.279], [2.532, 5.099, 7.278], [2.685, 3.786, 8.052], [2.55, 6.405, 8.076], [5.07, 6.429, 8.107], [0.304, 1.966, 8.709], [1.297, 0.044, 9.164], [4.554, 3.906, 9.194], [3.781, 6.649, 9.795], [2.031, 2.879, 9.866], [2.932, 0.962, 10.053], [3.012, 4.794, 10.27], [4.642, 1.653, 10.822], [0.361, 7.363, 11.009], [0.458, 3.594, 11.047], [1.337, 5.493, 11.136], [2.058, 0.535, 11.929], [3.884, 4.342, 12.053], [1.258, 3.053, 12.894], [4.616, 6.942, 12.871], [2.06, 5.793, 13.781], [3.789, 1.955, 13.842], [2.924, 3.858, 13.871], [2.926, 0.033, 13.811], [0.375, 2.712, 14.783], [0.368, 6.544, 14.762], [4.619, 4.627, 14.843], [1.241, 0.783, 14.793], [2.072, 3.457, 15.743], [3.786, 7.309, 15.731], [1.222, 6.093, 16.666], [4.606, 2.228, 16.652], [2.054, 1.09, 17.592], [3.793, 4.928, 17.576], [2.919, 6.828, 17.616], [2.92, 3.002, 17.623], [0.372, 5.677, 18.553], [0.359, 1.849, 18.544], [4.614, 7.585, 18.56], [1.248, 3.755, 18.644], [2.069, 6.431, 19.516], [3.777, 2.601, 19.49]]}, "structure_relaxed_in_r2scan": {"lattice_angstrom": [[5.11, 0.0, 0.0], [0.0, 7.665, 0.0], [0.888, 2.909, 31.525]], "species": ["Mo", "Mo", "Mo", "Mo", "C", "C", "C", "Mo", "C", "Mo", "Mo", "Mo", "Mo", "B", "B", "B", "N", "N", "N", "N", "N", "N", "B", "B", "B", "B", "B", "B", "N", "N", "N", "N", "N", "N", "B", "B", "B", "B", "B", "B", "N", "N", "N", "N", "N", "N", "B", "B", "B", "B", "B", "B", "N", "N", "N", "N", "N", "N", "B", "B", "B", "B", "B", "B", "N", "N", "N", "N", "N", "N", "B", "B", "B", "B", "B", "B", "N", "N", "N", "N", "N", "N", "B", "B", "B", "B", "B", "B", "N", "N", "N", "N", "N", "N", "B", "B", "B", "B", "B", "B", "N", "N", "N", "N", "N", "N", "B", "B", "B", "B", "B", "B", "N", "N", "N", "C", "Mo", "Mo", "Mo", "Mo", "C", "C", "Mo", "C", "C", "Mo", "Mo", "Mo", "Mo", "Mo", "Mo", "Mo", "C", "C", "C", "C", "Mo", "Mo", "Mo", "Mo", "Mo", "Mo", "Mo", "Mo", "C", "C", "C", "C", "Mo", "Mo", "Mo", "Mo"], "cartesian_positions_angstrom": [[0.352, 5.919, -11.125], [3.653, 2.106, -11.078], [1.084, 0.938, -10.182], [2.874, 4.784, -10.172], [2.029, 6.728, -10.144], [2.009, 2.826, -10.048], [4.643, 5.531, -9.286], [0.257, 3.523, -9.288], [4.484, 1.692, -9.154], [3.724, 7.463, -9.096], [1.251, 6.241, -8.303], [2.799, 2.576, -8.118], [3.727, 5.067, -7.488], [0.092, 2.637, -7.178], [4.935, 0.034, -7.148], [2.724, 0.031, -7.116], [0.029, 1.31, -6.376], [2.58, 1.258, -6.337], [2.526, 6.442, -6.326], [2.586, 3.802, -6.344], [5.081, 6.465, -6.315], [5.08, 3.784, -6.263], [1.296, 3.865, -5.487], [1.308, 1.293, -5.45], [3.833, 1.303, -5.428], [1.263, 6.384, -5.418], [3.826, 6.389, -5.379], [3.823, 3.78, -5.394], [1.292, 2.56, -4.532], [1.278, 5.119, -4.529], [1.275, 0.009, -4.52], [3.836, 0.01, -4.509], [3.828, 5.105, -4.501], [3.83, 2.533, -4.49], [2.553, 0.005, -3.615], [2.551, 2.551, -3.614], [2.55, 5.11, -3.616], [5.115, 0.005, -3.613], [5.122, 2.551, -3.622], [5.113, 5.107, -3.616], [2.555, 1.278, -2.71], [2.555, 3.832, -2.71], [2.555, 6.387, -2.71], [5.11, 1.278, -2.71], [5.11, 3.832, -2.71], [5.11, 6.387, -2.71], [3.832, 6.387, -1.807], [3.832, 1.278, -1.807], [3.832, 3.832, -1.807], [1.278, 6.387, -1.807], [1.278, 1.278, -1.807], [1.278, 3.832, -1.807], [3.832, 7.665, -0.903], [3.832, 2.555, -0.903], [3.832, 5.11, -0.903], [1.278, 7.665, -0.903], [1.278, 2.555, -0.903], [1.278, 5.11, -0.903], [0.0, 5.11, 0.0], [0.0, 0.0, 0.0], [0.0, 2.555, 0.0], [2.555, 5.11, 0.0], [2.555, 0.0, 0.0], [2.555, 2.555, 0.0], [0.0, 6.387, 0.903], [0.0, 1.278, 0.903], [0.0, 3.832, 0.903], [2.555, 6.387, 0.903], [2.555, 1.278, 0.903], [2.555, 3.832, 0.903], [1.278, 3.832, 1.807], [1.278, 6.387, 1.807], [1.278, 1.278, 1.807], [3.832, 3.832, 1.807], [3.832, 6.387, 1.807], [3.832, 1.278, 1.807], [1.278, 5.11, 2.71], [1.278, 7.665, 2.71], [1.278, 2.555, 2.71], [3.832, 5.11, 2.71], [3.832, 7.665, 2.71], [3.832, 2.555, 2.71], [2.557, 2.554, 3.614], [2.556, 5.108, 3.606], [2.555, 0.002, 3.612], [-0.001, 2.55, 3.61], [-0.002, 5.113, 3.612], [-0.0, -0.001, 3.607], [5.112, 1.276, 4.515], [5.1, 6.388, 4.514], [5.111, 3.83, 4.514], [2.555, 6.381, 4.511], [2.558, 1.283, 4.519], [2.556, 3.837, 4.519], [1.274, 6.356, 5.398], [3.823, 6.359, 5.415], [3.84, 1.293, 5.414], [1.277, 1.278, 5.412], [1.272, 3.852, 5.421], [3.842, 3.858, 5.423], [1.274, 7.652, 6.27], [3.825, 5.122, 6.334], [1.266, 5.097, 6.338], [3.829, 0.053, 6.33], [3.86, 2.533, 6.343], [1.275, 2.556, 6.341], [2.576, 2.701, 7.106], [2.551, 7.543, 7.168], [5.1, 7.506, 7.103], [5.11, 5.138, 7.27], [0.023, 2.609, 7.271], [2.523, 5.11, 7.302], [2.672, 3.76, 8.062], [2.576, 6.424, 8.099], [5.113, 6.472, 8.101], [0.245, 1.894, 8.697], [1.304, 0.089, 9.194], [4.502, 3.827, 9.228], [3.82, 6.483, 9.797], [1.996, 2.797, 9.826], [2.918, 0.871, 10.085], [2.968, 4.724, 10.316], [4.611, 1.566, 10.862], [0.342, 7.274, 11.019], [0.439, 3.465, 11.056], [1.247, 5.386, 11.14], [2.05, 0.439, 11.954], [3.866, 4.276, 12.068], [1.225, 2.954, 12.918], [4.614, 6.864, 12.892], [2.029, 5.689, 13.821], [3.781, 1.857, 13.89], [2.902, 3.753, 13.878], [2.908, -0.078, 13.837], [0.366, 2.597, 14.799], [0.34, 6.428, 14.782], [4.583, 4.51, 14.869], [1.241, 0.659, 14.851], [2.055, 3.32, 15.761], [3.764, 7.175, 15.757], [1.208, 5.949, 16.687], [4.596, 2.096, 16.674], [2.029, 0.938, 17.587], [3.788, 4.776, 17.587], [2.907, 6.68, 17.633], [2.911, 2.852, 17.642], [0.353, 5.508, 18.566], [0.347, 1.679, 18.559], [4.593, 7.415, 18.587], [1.221, 3.581, 18.607], [2.046, 6.251, 19.516], [3.756, 2.413, 19.486]]}}], "run_times": ["structure search with the learned potential PET-MAD (152 atoms): 916 s on 16 vCPUs (Intel Xeon).", "r²SCAN relaxation in our DFT code (152 atoms): 477 s on 16 vCPUs (AMD EPYC).", "r²SCAN single point in our DFT code (152 atoms): 610 s on 16 vCPUs (Intel Xeon)."]}